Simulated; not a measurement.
{"formula": "BaGe4O9", "space_group": "P321", "property": "point defect", "of": {"defect": "O vacancy", "site": ["O", "6g", 0.2502, 0.5137, 0.3256]}, "method": {"name": "r²SCAN supercell at one k-point, searched from several starting structures in PBEsol, corrected for its size, and set against HSE06's band edges, with the energies of the states that are stable or nearly so from a larger supercell of 168 atoms", "program": "VASP 6.6.1, with our DFT code for the band edges and the permittivity, and pydefect 0.10.1 for the correction", "known_error": "Seven anion vacancies' levels were 0.6 eV from measured ones on average; formation energies were 0.5 eV off for Schottky and Frenkel pairs, nearly all in halides, and a like calculation of neutral oxygen vacancies was 0.8 eV off; those tests had no larger supercell."}, "notes": ["An element's sites are numbered in the order in which the structure lists them. HSE06 often makes so wide a gap too narrow, by a few tenths of an eV or, in the widest, by over 2 eV, so levels may lie further from one edge or both than is given, and one just inside the true gap may be missed. The edges' error also passes into the formation energies of charged states, and of those with a shallow or localised carrier.", "The remaining notes are on the crystal's structure and ground state.", "The gap in r²SCAN is typically 20 to 30% too narrow, by our tests."], "caution": "Some of these results are doubtful; see the notes after them.", "values": {"host_band_gap_eV": 5.2, "stable_charges": [2, 0], "further_charges_may_be_stable": true, "transition_levels": [{"charges": "+2/0", "above_valence_band_eV": 2.74, "below_conduction_band_eV": 2.46}], "formation_energy_with_fermi_level_at_valence_band_top_eV": {"+2": -4.67, "+1": -1.66, "0": 0.8}, "formation_energy_with_fermi_level_in_mid_gap_eV": 0.53, "growth_for_these_energies": {"favours_the_defect": "most", "chemical_potentials_from_elements_at_0_K_eV": {"O": -2.81}, "in_equilibrium_with": ["elemental Ge", "solid BaGeO₃ from OQMD"]}, "opposite_growth": {"chemical_potentials_from_elements_at_0_K_eV": {"O": -1.1}, "in_equilibrium_with": ["O₂ gas at 1000 K and 1 bar"], "adds_to_formation_energy_eV": 1.71}, "capture_of_a_carrier": {"charge_before": 1, "captures": "electron", "zero_phonon_line_eV": 2.73, "relaxation_energy_eV": 1.6, "mean_phonon_energy_meV": 49, "huang_rhys_factor": 32.5, "classical_barrier_to_nonradiative_capture_eV": 0.2, "emission_peak_if_radiative_eV": 1.14, "emission_width_at_300_K_eV": 0.77}}, "structure": {"cell": {"a": 11.649, "c": 4.755}, "sites": [["Ba", "3e", 0.332, 0, 0], ["Ge", "1a", 0, 0, 0], ["Ge", "2d", "1/3", "2/3", 0.1011], ["Ge", "3f", 0.821, 0, 0.5], ["Ge", "6g", 0.1498, 0.6625, 0.5916], ["O", "3f", 0.5179, 0, 0.5], ["O", "6g", 0.0636, 0.1518, 0.2352], ["O", "6g", 0.1115, 0.7868, 0.6916], ["O", "6g", 0.182, 0.5885, 0.8752], ["O", "6g", 0.2502, 0.5137, 0.3256]], "relaxed_in": "r²SCAN", "starting_structure": "a calculated one from the Materials Project"}, "ground_state": {"method": "r²SCAN", "program": "our DFT code", "energy_above_hull_meV_per_atom": 0, "magnetic_order": "none"}, "notes_on_the_results": {"notes": ["The perfect crystal gains by a distortion that a defect or a carrier set off in another calculation, so it is probably unstable at 0 K, and these numbers are for the undistorted form.", "Charges from +2 to 0 were calculated, in a supercell of 84 atoms whose images lie 9.5 Å apart. There, at one mean-value k-point, away from Γ, VASP relaxed 27 defect structures with PBEsol, and then, with r²SCAN, the best at each charge that the defect held. A relaxation stops, often at its first step in the second functional, once it is predicted to gain under 4 meV more in the first or 8 meV in the second, and that gain is counted. One that runs out of steps may have up to 50 meV left. The size correction (after Kumagai and Oba) uses a static permittivity of 9.8 to 12.0 by axis. Each of three sites of O had its own search through the charges. The numbers here are for the site O5, on which the defect costs least in r²SCAN, to within 0.1 eV, in mid-gap. Of the five sites that O has, only three were calculated.", "Aligned by the mean electrostatic potential, HSE06's valence-band top lies 0.82 eV below r²SCAN's, and its conduction-band bottom 0.34 eV above r²SCAN's, whose gap is 4.04 eV with the supercell's settings. Unless it is said below, a deep level stays put while those edges move, so its depth changes by that edge's shift.", "With r²SCAN, VASP also relaxed the states that are stable or nearly so in a larger supercell, of 168 atoms whose images lie 12.6 Å apart, and corrected them likewise. That changed their energies by +0.20 eV at +2, +0.02 eV at +1 and +0.02 eV at 0. The results include those changes, while the structures, the relaxation that follows a capture and any other state's energy are the first cell's. Counting from the valence-band top, the first cell alone gave (+2/0) at 2.83 eV. A still larger cell might move the formation energy by up to as much again, either way.", "The level (+2/0) takes more than one electron at once (negative U), and there the charge +1 lies 0.27 eV higher.", "At a charge of +2, its 2 nearest Ge (at first 1.74 to 1.88 Å away) move about 0.2 Å outwards. At a charge of 0, its 2 nearest Ge (at first 1.74 to 1.88 Å away) move by up to 0.3 Å inwards.", "At a charge of +1 the defect can capture an electron from the conduction-band bottom, which frees 2.73 eV. The atoms then move, by 5.1 amu^½ Å in mass-weighted distance, and give 1.60 eV to phonons, so the emission peaks at 1.14 eV. Of that relaxation, 0.38 eV is the correction for the cell's size, mostly for the ions' polarisation beyond it. The motion and its forces are only those within the cell. By the forces that set off that motion, the phonons' mean energy is 49 meV, and so the Huang–Rhys factor is 33. That makes the band 0.66 eV wide at half its height in the cold, and 0.77 eV at 300 K. The two states' parabolas cross 0.20 eV up, which is the classical barrier to capture without light. Any error in HSE06's gap passes into these energies. This capture is at the level (+1/0), 2.46 eV above the valence-band top and 2.73 eV below the conduction-band bottom. That isn't among the levels above, since the state at a charge of +1 misses being stable by 0.27 eV where it comes nearest. In that state, with one unpaired electron and 57% of the atoms' spin on one Ge and one O, its 2 nearest Ge (at first 1.74 to 1.88 Å away) move about 0.05 Å outwards. Stiff modes rule the phonons' mean energy, so the Huang–Rhys factor is a lower bound. In our tests in GaN, this method's emission peaks were 0.15 to 0.9 eV too low.", "No run was made at a negative charge, since the search stops where PBEsol shows no level of the defect's own for more electrons, so such a state isn't ruled out.", "The levels on the other sites are only for information, and are from r²SCAN's energies in the first supercell, counted from HSE06's valence-band top. On O4 it costs 0.17 eV more in mid-gap, and has (+2/0) at 2.78 eV. On O3 it costs 0.14 eV more in mid-gap, and has (+2/0) at 2.85 eV; (0/−2) at 4.43 eV. Another site is within 0.1 eV of the cheapest somewhere in the gap, and its acceptor level may differ from the reported site's by over 0.25 eV, so the real crystal may have both sites' levels.", "O₂ is taken as no richer than at 1000 K and 1 bar, and all else is at 0 K. With the Fermi level less than 2.33 eV above the valence-band top its energy is below zero, so it would form until it had pushed the Fermi level back."]}, "run_times": {"this_property": ["Our DFT code, r²SCAN single point (42 atoms, 20 k-points): 28 s on 4 vCPUs (Intel Xeon 6975P-C).", "Our DFT code, HSE06 single point with band energies (42 atoms, 16 k-points, bands at 3 k-points): 3.6 min on 16 vCPUs (AMD EPYC).", "Our DFT code, r²SCAN single point with band energies (42 atoms, 45 k-points, bands at 4 k-points): 58 s on 4 vCPUs (Intel Xeon 6975P-C).", "Our DFT code, r²SCAN DFPT Γ-point phonons, permittivity and Born charges with their ground state (42 atoms, 20 k-points, further k-points of its own for the field's response): 2.7 min on 16 vCPUs (AMD EPYC).", "pydefect, finite-size charge corrections, 29 runs: 2 to 3 s each on 4 vCPUs, summing to 62 s.", "Its runs, timed or not, include those on the perfect crystal, and any on an element, but not those behind its hull of competing phases."]}}